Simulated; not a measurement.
{"molecule": "GaCl(AsH3)", "what": "The cross section and rate for the ionisation of (arsine)chlorogallium by electrons, with its polarisability, in the gas", "formula": "H3AsClGa", "ligands": {"AsH3": "arsine"}, "about": "Each species is calculated as one molecule in vacuum, in its lowest form found. Molecules are chosen to fill series, and some have never been made.", "series": ["The ions of MCl(AsH3), in the gas", "The ions of Ga(AsH3)X, in the gas", "The ions of GaClL (L neutral), in the gas", "The ions of GaClₙ(AsH3), in the gas"], "method": {"structure": "The lowest form found of the neutral, a singlet, from starts that the learned potential OrbMol-v2 proposed. It was relaxed in ωB97X-D3(BJ), in PySCF.", "cross_section": "The binary-encounter-Bethe (BEB) model of Kim and Rudd (Phys. Rev. A 50, 3954), a formula with no fitted constant, on the binding and kinetic energies of Hartree–Fock orbitals from PySCF 2.15.1. Those are in def2-TZVP. The level with the largest share (97%) of the orbital that ωB97X-D3(BJ)'s ion lacks is moved to ωB97M-V's vertical ionisation energy, as is any that lies above that, and the others keep Hartree–Fock's energies, which are often too deep. The rates depend strongly on those levels, so they're rougher than the peak. It's the total over all the ions that a collision gives, but leaves out excitation followed by autoionisation. Orbitals of like energies are listed together. Atoms beyond Ne have that basis uncontracted, and SBKJC core potentials, after Huo and Kim (Chem. Phys. Lett. 319, 576). Ionisation from those cores is left out.", "on_G₀W₀'s_levels": "The same sum, on ωB97X-D3(BJ)'s orbitals in that basis, with their binding energies from PySCF's G₀W₀ (density-fitted, by analytic continuation), and with no level moved. Each estimates a band of the photoelectron spectrum, without spin–orbit coupling, though beyond about 20 eV a real band often breaks up into satellites. Levels that DFT puts deeper than 40 eV only keep DFT's energies, and are marked so. A level's make-up is Löwdin's, in the free atoms' orbitals.", "dipole_and_polarisability": "ωB97M-V without its VV10 term, in PySCF, with all electrons in x2c-TZVPPall and diffuse functions. The polarisability is the electronic part alone, from the dipole in small static fields."}, "checks_against_measurements": ["On 13 measured peak cross sections of main-group molecules (etchants, CO2 and halides of Si, Ga, Ge and Sn), BEB on Hartree–Fock's levels is off by a mean of 1.54 Å² (20.6%), and it misses the limits that were set beforehand (20% in values, 50% in their differences, and 85% of those with the right sign). Its mean signed error is -9.8%, and its largest is 3.71 Å². Its differences between related molecules are 38% off, and 10 of the 11 that are clearly not zero have the right sign. On those 13, BEB on G₀W₀'s levels is off by 22.7%, and misses the limits too. On 7 more (alcohols, oxides of nitrogen and C2H2), which are too few to judge, the two are off by 12.5% and 20.6%, or 16.1% and 19.5% with a rough value for SiMe4.", "The rates, and the cross sections away from the peak, aren't checked.", "On 240 measured photoelectron bands up to 20 eV, of 50 small closed-shell molecules with no metal (matched in order), G₀W₀ is off by a mean of 0.24 eV (1.6%) and at most 1.0 eV, which passes the limit of 3% that was set beforehand. On 58 measured first bands of closed shells, many with heavy atoms, G₀W₀ is off by a mean of 0.15 eV (1.3%) and at most 0.5 eV, which passes the limit of 3% that was set beforehand. Radicals' aren't checked.", "On 16 measured polarisabilities (of hydrides, halides, three metallocenes and OsO4), ωB97M-V is off by a mean of 0.31 Å³ (3.6%), which passes the limit of 6% that was set beforehand, as do its trends. It had no case like this one, so this counts as unchecked."], "vertical_ionisation_energy_eV": {"ωB97M-V": 9.2, "PBE0-D3(BJ)": 8.98, "r²SCAN-D4": 8.94, "B2GP-PLYP-D3(BJ)": 9.11, "CCSD(T)": 9.26}, "Hartree–Fock_orbitals_[binding_eV,kinetic_eV,electrons]": [[9.0, 20.2, 2, "moved to the ionisation energy"], [10.9, 18.2, 2], [11.9, 21.6, 4], [14.0, 15.2, 4], [14.7, 20.0, 2], [23.4, 9.9, 2], [28.1, 26.6, 2], [32.1, 350.4, 10], [123.3, 166.7, 6], [179.3, 88.7, 2]], "BEB_cross_section_Å²": {"10 eV": 0.168, "12 eV": 0.784, "15 eV": 2.57, "20 eV": 5.66, "30 eV": 9.2, "50 eV": 11.6, "70 eV": 11.7, "100 eV": 11.0, "200 eV": 8.39, "500 eV": 4.9, "1000 eV": 3.0}, "its_peak": {"eV": 62, "Å²": 11.8}, "BEB_rate_coefficient_for_Maxwellian_electrons_m³_per_s": {"kT = 2 eV": {"value": 4.5e-16, "with_the_methods'_highest_and_lowest_ionisation_energies": [4.4e-16, 5e-16]}, "kT = 3 eV": {"value": 3.4e-15, "with_the_methods'_highest_and_lowest_ionisation_energies": [3.3e-15, 3.6e-15]}, "kT = 5 eV": {"value": 2e-14, "with_the_methods'_highest_and_lowest_ionisation_energies": [2e-14, 2.1e-14]}, "kT = 10 eV": {"value": 9.5e-14, "with_the_methods'_highest_and_lowest_ionisation_energies": [9.5e-14, 9.7e-14]}}, "on_G₀W₀'s_levels": {"G₀W₀_levels_[binding_eV,kinetic_eV,electrons,make-up]": [[9.2, 22.3, 2, "41% Ga 4s, 25% Cl 3p"], [10.4, 20.9, 2, "51% Cl 3p, 30% As 4p"], [11.0, 23.0, 2, "94% Cl 3p"], [11.3, 20.0, 2, "59% Cl 3p, 23% As 4p"], [13.4, 15.2, 4, "49% H 1s, 44% As 4p"], [13.9, 20.5, 2, "42% Cl 3p, 42% Ga 4s"], [20.9, 10.3, 2, "61% As 4s, 34% H 1s"], [23.8, 109.8, 2, "64% Cl 3s, 26% Ga 3d"], [26.2, 258.1, 2, "74% Ga 3d, 23% Cl 3s"], [26.5, 355.0, 8, "100% Ga 3d"], [105.3, 165.6, 6, "100% Ga 3p", "DFT's"], [156.2, 87.9, 2, "100% Ga 3s", "DFT's"]], "BEB_cross_section_Å²": {"10 eV": 0.16, "12 eV": 1.01, "15 eV": 3.07, "20 eV": 6.32, "30 eV": 10.1, "50 eV": 12.5, "70 eV": 12.6, "100 eV": 11.8, "200 eV": 9.05, "500 eV": 5.32, "1000 eV": 3.28}, "its_peak": {"eV": 61, "Å²": 12.7}, "BEB_rate_coefficient_for_Maxwellian_electrons_m³_per_s": {"kT = 2 eV": 5.2e-16, "kT = 3 eV": 3.9e-15, "kT = 5 eV": 2.3e-14, "kT = 10 eV": 1.1e-13}, "agreement": "Its first level, at 9.19 eV, is within 1% of ωB97M-V's vertical ionisation energy. Its peak is 8% above that on Hartree–Fock's levels, and its rate at kT = 3 eV is 15% above theirs."}, "in_ωB97M-V": {"dipole_moment_D": 2.68, "mean_polarisability_Å³": 12.9}, "atoms_in_ωB97X-D3(BJ)_Å": "Ga 0.000 0.000 0.000; Cl -2.091 -0.820 0.135; As -1.294 1.484 2.471; H -2.629 2.006 2.005; H -1.128 2.498 3.585; H -1.871 0.404 3.350", "run_times": ["ωB97X-D3(BJ) relaxations of a neutral species, with its vibrations, and its single points in four functionals and with spin–orbit coupling, and its ions at that structure, its Hartree–Fock orbitals and its dipole in small fields, in PySCF (6 atoms): 506 s on 4 vCPUs (Intel Xeon).", "ωB97X-D3(BJ) single points of a neutral and its cation, with the neutral's Hartree–Fock orbitals and G0W0 levels, in PySCF (6 atoms): 71 s on 4 vCPUs (AMD EPYC)."]}